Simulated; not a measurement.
{"formula": "SrPd2As2", "space_group": "P4/mmm", "property": "band gap", "method": {"name": "HSE06, without phonons or spin–orbit coupling", "program": "dft", "known_error": "In our tests HSE06 closed several narrow gaps, of up to 0.3 eV, and an optical one of 0.75 eV. A zero can also be false where the real crystal has a lower symmetry."}, "structure": {"cell": {"a": 4.293, "c": 5.492}, "sites": [["Sr", "1a", 0, 0, 0], ["Pd", "2e", 0, 0.5, 0.5], ["As", "2h", 0.5, 0.5, 0.244]], "relaxed_in": "r²SCAN", "starting_structure": "a calculated one from the Alexandria database"}, "values": {"band_gap_eV": 0.0}, "measured": ["Measured on SrPd2As2 (I4/mmm): band gap 0 eV (a metal, no gap).", "Measured on SrPd2As2 (ThCr2Si2 type, collapsed tetragonal, I4/mmm): band gap 0 eV (a metal, no gap)."], "ground_state": {"method": "r²SCAN", "program": "dft", "energy_above_hull_meV_per_atom": 18, "band_gap_eV": 0.0, "magnetic_order": "none"}, "notes_on_the_results": {"notes": ["The remaining notes are on the crystal's structure and ground state.", "Another structure of this formula, one from the Materials Project in space group I4/mmm, lies 17 meV per atom below the crystal."]}, "run_times": {"this_property": ["HSE06 single point with band energies (5 atoms, 245 k-points, bands at 7 k-points): 15 s on 16 vCPUs (Intel Xeon)."]}}